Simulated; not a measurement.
{"formula": "NaV3(PO4)3", "space_group": "Ima2", "property": "surface energy and work function", "of": {"face": "(1 0 1)", "terminations": ["V, with O at 0.69 Å beneath it as cut", "O, with V at 0.29 Å and 2 O at 0.42 Å beneath it as cut"]}, "method": {"name": "r²SCAN on a slab", "program": "dft", "known_error": "In our r²SCAN tests on four faces of Fe and Ni, work functions were 0.25 to 1.0 eV too low, and Fe's mean surface energy matched measurement; other magnets' are untested."}, "notes": ["The slab was started in the crystal's magnetic order, and no other was tried at the face.", "The surface stress is rough: in our test on one face of a metal, it went from 0.8 to 1.9 N/m with the mesh and the thickness.", "The moments are sizes, for each element's outermost atoms, however deep those lie. Each is within a sphere whose radius is about 0.4 of its atom's shortest bond, so a change in that bond at the face changes the value by that alone.", "The cut breaks 9.2 V–O (2.00 to 2.10 Å) and 3.7 Na–O (2.60 to 2.91 Å) bonds per nm², for the two new faces together.", "The slab's two sides differ, so its energy and stress are their means, and any pair of numbers is in the order of the terminations.", "The slab's atoms weren't shaken in DFT, so any distortion that orders the orbitals at the face may have been missed. In our tests with a U on six faces whose ions have a choice of orbitals, shaking lowered two surface energies, by 12 and 23%.", "The slab is bare and stoichiometric. A learned potential (PET-OMat) chose its cut and starting positions, from which r²SCAN relaxed it, with its middle held. A reconstruction may have been missed, and no other thickness was tried.", "The remaining notes are on the crystal's structure and ground state.", "r²SCAN can choose the wrong magnetic order, or give one to a crystal that really has none."], "caution": "Some of these results are doubtful; see the notes after them.", "values": {"mean_surface_energy_J_per_m2": 0.91, "work_function_eV": [3.11, 5.73], "mean_tensile_surface_stress_averaged_over_directions_N_per_m": -0.1, "outer_atoms_move_out_from_slab_middle_A": [{"V": -0.32}, {"O": -0.12}], "moment_within_spheres_of_topmost_atoms_μB": [{"V": 1.95}, {"V": 1.51}], "their_moment_within_spheres_in_the_crystal_μB": [{"V": 1.73}, {"V": 1.79}]}, "structure": {"cell": {"a": 13.195, "b": 6.419, "c": 10.557}, "sites": [["Na", "4b", 0.25, 0.1012, 0], ["V", "4a", 0, 0, 0.4852], ["V", "8c", 0.1339, 0.7454, 0.7327], ["P", "4b", 0.25, 0.5798, 0.9833], ["P", "8c", 0.0723, 0.2473, 0.7356], ["O", "4b", 0.25, 0.7222, 0.862], ["O", "4b", 0.25, 0.7353, 0.0969], ["O", "8c", 0.0054, 0.7103, 0.8455], ["O", "8c", 0.0089, 0.7073, 0.1267], ["O", "8c", 0.1352, 0.0643, 0.1989], ["O", "8c", 0.1357, 0.0582, 0.7653], ["O", "8c", 0.1551, 0.0534, 0.4846]], "relaxed_in": "r²SCAN", "starting_structure": "a measured one from the Crystallography Open Database", "slab": {"atoms": 76, "thickness_A": 16.5, "surface_cell": {"a": 6.42, "b": 9.04, "gamma": 69.2}}}, "ground_state": {"method": "r²SCAN", "program": "dft", "energy_above_hull_meV_per_atom": 0, "magnetic_order": "antiferromagnetic"}, "notes_on_the_results": {"notes": ["In r²SCAN+U (U = 1 eV on V) the crystal has a gap of 0.08 eV. Here it's relaxed and cut without the U, which our slabs keep only for closed shells, or for magnets with a clear gap. The slab's d or f electrons may still have settled in other orbitals than the crystal's, which isn't checked directly.", "Another cut of this face gives 0.89 J/m², as the mean of its two sides.", "The remaining notes are on the crystal's structure and ground state.", "The crystal's relaxation began in space group Imma with 38 atoms in the primitive cell, and didn't keep that symmetry.", "Against the structure on which the magnetic orders were first compared, the lowest one's relaxation shifts atoms by up to 0.16 Å.", "Without a U, the gap in r²SCAN of a compound with moments on an open d shell can be several times too narrow."]}, "run_times": {"this_property": ["The learned potential PET-OMat, first guess at the structure, which DFT may not use (38 atoms): 14 s on 4 vCPUs (AMD EPYC).", "The learned potential PET-OMat, screening and relaxations of candidate slabs, 4 runs: from 2.1 min (at most 96 atoms, 1 face) to 13 min (at most 197 atoms, 8 faces) on 16 vCPUs (AMD EPYC), summing to 25 min.", "r²SCAN relaxation in a fixed cell, 4 runs (76 atoms, spin-polarised, cell with vacuum): from 5.0 min to 15 min (both of those: 24 k-points, 9 steps) on 16 vCPUs, summing to 37 min.", "r²SCAN single point, 7 runs (spin-polarised): from 6.3 min (76 atoms, 54 k-points, cell with vacuum) to 15 min (38 atoms, 540 k-points) on 16 vCPUs (Intel Xeon), summing to 68 min.", "Together these used 35 vCPU-hours.", "These runs were for 4 cuts of its faces together."]}}